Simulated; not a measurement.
{"formula": "CuMg2GaSe4", "space_group": "I-42m", "property": "point defect", "of": {"defect": "Cu vacancy"}, "method": {"name": "DD-RSH-CAM supercell at one k-point, with the atoms held where r²SCAN left them after a search in PBEsol, and corrected for its size", "program": "VASP 6.6.1, with our DFT code for the band gap and the permittivities, and pydefect 0.10.1 for the correction"}, "notes": ["Charges from +1 to −1 were calculated, in a supercell of 48 atoms whose images lie 10.8 Å apart. There, at one mean-value k-point, away from Γ, VASP relaxed six defect structures with PBEsol, and then, with r²SCAN, the best at each charge that the defect held. A relaxation stops, often at its first step in the second functional, once it is predicted to gain under 4 meV more in the first or 8 meV in the second, and that gain is counted. One that runs out of steps may have up to 50 meV left. The size correction (after Kumagai and Oba) uses a static permittivity of 8.4 to 8.6 by axis.", "A shallow level's depth isn't the hybrid's own, since the model takes its mass and permittivity from the study in r²SCAN.", "The remaining notes are on the crystal's structure and ground state.", "r²SCAN puts Cu's and Ag's filled d levels too high, so such a compound's gap is typically 0.6 to 1.1 eV too narrow, and can close."], "caution": "Some of these results are doubtful; see the notes after them.", "structure": {"cell": {"a": 5.779, "c": 11.509}, "sites": [["Cu", "2a", 0, 0, 0], ["Mg", "4d", 0, 0.5, 0.25], ["Ga", "2b", 0, 0, 0.5], ["Se", "8i", 0.2481, 0.2481, 0.3837]], "relaxed_in": "r²SCAN", "starting_structure": "a calculated one, made by putting other elements into a structure from the Materials Project or the Crystallography Open Database and relaxing it with the learned potential PET-OMat"}, "values": {"host_band_gap_eV": 3.05, "stable_charges": [0, -1], "transition_levels": [{"charges": "0/-1", "above_valence_band_eV": 0.14, "below_conduction_band_eV": 2.91, "kind": "shallow acceptor"}]}, "ground_state": {"method": "r²SCAN", "program": "our DFT code", "energy_above_hull_meV_per_atom": 30, "magnetic_order": "none"}, "notes_on_the_results": {"notes": ["VASP then ran DD-RSH-CAM on two of the defect's structures and on the perfect cell, with the atoms held. Those are the states that were stable in r²SCAN or might become so, and the hybrid hasn't tested any other charge. The valence-band top is the perfect cell's highest level, moved by r²SCAN's step from its k-point to the true top, and the gap of 3.0 eV is DD-RSH-CAM's by our DFT code. DD-RSH-CAM's share of exact exchange falls from 100% at short range to 16% at long range, which is the inverse of the crystal's electronic permittivity, and is half way between at 0.4 Å. In our tests DD-RSH-CAM gives Cu₂O its measured gap, but makes those of CuCl, CuBr and CuI 0.5 to 0.8 eV too wide.", "As the Fermi level rises through the gap, the defect's charge goes from 0 to −1. (0/−1) is shallow: no deeper state of its hole was found, and a hydrogen-like model with a calculated band mass of 0.77 free-electron masses binds it by roughly 0.14 eV. No positive state was found to be stable in the gap.", "Counting from the valence-band top, the study from r²SCAN's energies, in HSE06's gap of 2.2 eV, has (0/−1) shallow, about 0.14 eV from the valence-band top by a hydrogen-like model.", "At a charge of −1, its 4 nearest Se (at first 2.46 Å away) move about 0.05 Å inwards.", "In DD-RSH-CAM some of the charge is in a band at a charge of 0, so that state is left out.", "These further numbers aren't settled. A state at a charge of 0 isn't counted, since some of the charge is in a band. If it is counted, then by DD-RSH-CAM's own states, at 0 and −1, (0/−1) lies 0.36 eV above the valence-band top. The energy of so spread a hole depends on the cell. At its one k-point, the perfect crystal's highest filled level lies 0.12 eV below the valence-band top, and the hole gains up to 0.28 eV by exchange with itself."], "on_the_method": {"known_error": "This sort of defect wasn't checked systematically, but donors' levels deeper than 0.1 eV were 0.4 eV from measured ones on average, and anion vacancies' 0.2 eV."}}, "run_times": {"this_property": ["Our DFT code, r²SCAN DFPT permittivity and Born charges with their ground state (8 atoms, 147 k-points, further k-points of its own for the field's response): 74 s on 4 vCPUs (AMD EPYC 9R45).", "Our DFT code, RPA@r²SCAN dielectric matrix at one q-point with its ground state (8 atoms, 4 k-points, 802 empty bands, 150 eV screening cutoff): 15 s on 16 vCPUs (AMD EPYC).", "Our DFT code, DD-RSH-CAM single point (8 atoms, 75 k-points): 42 s on 16 vCPUs (AMD EPYC).", "Our DFT code, DD-RSH-CAM's screened stand-in single point with band energies (8 atoms, 75 k-points, bands at 2 k-points): 60 s on 16 vCPUs (AMD EPYC).", "Our DFT code, r²SCAN single point (8 atoms, 75 k-points): 12 s on 4 vCPUs (Intel Xeon Platinum 8488C).", "Our DFT code, HSE06 single point with band energies (8 atoms, 75 k-points, bands at 2 k-points): 62 s on 16 vCPUs (AMD EPYC).", "Our DFT code, r²SCAN single point with band energies (8 atoms, 5×5×5 k-mesh, bands at 4 k-points): 7 s on 4 vCPUs (Intel Xeon 6975P-C).", "Our DFT code, r²SCAN DFPT Γ-point phonons, permittivity and Born charges with their ground state (8 atoms, 147 k-points, further k-points of its own for the field's response): 2.2 min on 4 vCPUs (Intel Xeon 6975P-C).", "pydefect, finite-size charge corrections, 6 runs: 2 to 3 s each on 4 vCPUs (AMD EPYC), summing to 14 s.", "Its runs, timed or not, include those on the perfect crystal, and the semilocal search for the defect's structures."]}}